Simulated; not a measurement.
{"fragment": "BHF2", "formula": "BHF2", "face": "Mo(110)", "about": "Part of a network of reactions for the thermal atomic layer deposition of Mo on itself. The slab was cut from the crystal at rev-vdW-DF2's lattice (a = 3.149 Å), and is 6.7 Å thick, with its lowest 50% of atoms held. In rev-vdW-DF2's tests of this slab with Cl, CO and an adatom, a finer k-mesh than the energies' moved an energy of adsorption by up to 0.03 eV (1.5%), a wider cell (where the site was the same) by 0.02 eV (0.8%), and more held layers by 0.02 eV (0.9%), where the percentages are of those energies' mean size. ", "method": "Plane-wave PAW DFT. rev-vdW-DF2 made the structures and vibrations, from starts that learned potentials proposed, and r²SCAN+rVV10, optB88-vdW and RPBE are single points on those structures. optB88-vdW is close kin to rev-vdW-DF2, so their agreement shows little, and RPBE has no dispersion, so it binds large fragments too weakly. A star marks what is adsorbed. Each fragment is alone in its cell on a clean face, where a film that grows is crowded and rough. Energies are electronic, with no zero-point energy unless they say so. The slab is Mo64, with its lowest 32 atoms held, in a cell of 1.12 nm² by 22.5 Å, with a dipole correction. Its k-mesh is 2×2 shifted for structures and 3×3 for energies, which are extrapolated from a Gaussian smearing of 0.2 eV. Each energy had a search for lower electronic states. rev-vdW-DF2's also tested for a magnet, and the other methods have spin only where it found one. Free molecules and solids were relaxed in rev-vdW-DF2 too, in cells and meshes of their own, and each method has one cutoff for them and the slab. Atoms count as bonded within 1.22 times the sum of their covalent radii plus 0.1 Å, and hollows of different stacking aren't told apart. Wavenumbers are with the slab held still, so by the reduced mass the stretch of a bond to one of its atoms is too low, by up to about half where that atom is much the lighter.", "search": "The learned potential PET-MAD relaxed 112 starts, which were made by docking it at random sites. It then tried 64 changes to the lowest. Another learned potential relaxed 144 more starts. DFT relaxed 2 of the proposed structures.", "known_errors": ["Against 9 binding energies of H, O and small molecules on Ru, Rh and Ir, derived from measurements, the mean absolute error was 0.33 eV (29% of the mean size) in rev-vdW-DF2, 0.49 (43%) in r²SCAN+rVV10, 0.33 (29%) in optB88-vdW and 0.29 (25%) in RPBE. In rev-vdW-DF2, all of them were too strong. RPBE's error is mostly that of NH₃ and two alkanes, which it binds too weakly or not at all. In rev-vdW-DF2, 7 differences between them of over 0.2 eV (0.61 on average) were 25% off, and 100% had the right sign. So rev-vdW-DF2 missed our pass mark (0.2 eV and 25%, with differences under 50% off and 85% right in sign). Trends between faces are barely tested. No measured case had a halogen, a precursor or a large ligand, or was on Mo or a compound.", "A random 75 early fragments were searched again, about three times as hard and from another seed. In rev-vdW-DF2 that found a state over 0.1 eV lower (3% of a mean formation energy) in 6 of them, by at most 0.8 eV. The larger ones among them had had about 50 to 65 starts on PET-MAD, where later ones have 112."], "adsorption_energy_eV": {"reaction": "BHF2(g) → BHF2*", "rev-vdW-DF2": -1.16, "r²SCAN+rVV10": -1.42, "optB88-vdW": -1.12, "RPBE": -0.53, "range": "0.89 eV, 84% of their mean size (0.30 eV without RPBE)", "signs": "agree"}, "formation_energy_eV": {"reaction": "2 HF(g) + BH3(g) → BHF2* + 2 H2(g)", "rev-vdW-DF2": -4.12, "r²SCAN+rVV10": -4.43, "optB88-vdW": -4.12, "RPBE": -3.25, "range": "1.18 eV, 30% of their mean size (0.31 eV without RPBE)", "signs": "agree"}, "desorption": {"about": "Whole, by detailed balance with an ideal gas, assuming that every collision sticks with no barrier, on 15 sites a nm². It may react sooner. The adsorbate's atoms vibrate harmonically on a rigid slab, with imaginary modes and those under 50 cm⁻¹ raised to that, which understates the entropy of what is loosely bound.", "°C": [200, 300, 400], "rev-vdW-DF2_zero_point_change_on_adsorbing_eV": -0.01, "free_energy_of_adsorption_at_10_Pa_eV": {"rev-vdW-DF2": [0.06, 0.32, 0.57], "r²SCAN+rVV10": [-0.19, 0.06, 0.31], "optB88-vdW": [0.11, 0.36, 0.62], "RPBE": [0.7, 0.95, 1.21]}, "log10_rate_constant_per_s": {"rev-vdW-DF2": [4.7, 6.8, 8.2], "r²SCAN+rVV10": [2.0, 4.5, 6.3], "optB88-vdW": [5.2, 7.2, 8.6], "RPBE": [11.5, 12.4, 13.0], "range": [9.5, 7.9, 6.7], "range_without_RPBE": [3.2, 2.7, 2.3]}}, "in_rev-vdW-DF2": {"bonded": "F to 1 Mo (×2); B to 3 Mo; H to 1 Mo", "bonds_to_the_slab_Å": {"F1–Mo(s)": [2.41], "B2–Mo(s)": [2.29, 2.55, 2.55], "H3–Mo(s)": [1.91], "F4–Mo(s)": [2.41]}, "own_bonds_Å": {"F1–B2": 1.41, "B2–H3": 1.32, "B2–F4": 1.41}, "bader_charge_e": -0.73, "bader_charges_e": {"F1": -0.83, "B2": 1.41, "H3": -0.48, "F4": -0.83}, "work_function_eV": {"clean": 4.84, "with_it": 4.9}, "d_band_centre_of_the_bonded_atoms_when_clean_eV": -0.21, "largest_move_of_a_slab_atom_Å": 0.07, "wavenumbers_cm-1": "95 112 133 206 225 415 480 792 895 997 1350 1675", "poses_and_their_eV_above_it_on_the_structures_mesh": [["F to 1 Mo (×2); B to 3 Mo; H to 1 Mo", 0.0], ["F to 1 Mo; B to 3 Mo; H to 1 Mo", 0.04]], "structure_Å": "F1 0.00 0.00 2.40; B2 -1.13 -0.62 1.83; H3 -2.21 0.14 1.94; F4 -1.34 -1.89 2.40; Mo(s) 0.52 0.16 0.05; Mo(s) -2.29 0.20 0.03; Mo(s) -1.31 -2.44 0.05"}, "run_times": ["a search for a fragment's poses with the learned potential PET-MAD (68 atoms): 256 s on 16 vCPUs (Intel Xeon).", "relaxations with a learned potential, and not DFT (68 atoms): 13 s on one shared H100.", "rev-vdW-DF2 relaxation of a slab, 3 runs (64 to 68 atoms): 29 to 129 s each on 16 vCPUs (AMD EPYC, Intel Xeon).", "rev-vdW-DF2 single point on a slab, with a search for lower electronic states, 4 runs (64 to 68 atoms): 19 to 417 s each on 16 vCPUs (AMD EPYC, Intel Xeon).", "r²SCAN+rVV10 single point on a slab, with a search for lower electronic states, 2 runs (64 to 68 atoms): 123 to 694 s each on 16 vCPUs (AMD EPYC, Intel Xeon).", "optB88-vdW single point on a slab, with a search for lower electronic states, 2 runs (64 to 68 atoms): 37 to 58 s each on 16 vCPUs (AMD EPYC, Intel Xeon).", "RPBE single point on a slab, with a search for lower electronic states, 2 runs (64 to 68 atoms): 32 to 144 s each on 16 vCPUs (AMD EPYC, Intel Xeon).", "rev-vdW-DF2 force constants of an adsorbate by finite differences in the DFT code (68 atoms): 282 s on 16 vCPUs (AMD EPYC)."]}